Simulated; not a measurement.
{"formula": "Ag2BiScS4", "space_group": "P2/m", "property": "refractive index and optical absorption", "method": {"name": "r²SCAN by independent particles, moved to HSE06's gap, without excitons, local fields, phonons or spin–orbit coupling", "program": "dft", "known_error": "In our tests on 54 crystals with direct gaps over 1.2 eV, it missed the refractive index measured below the gap by 3% on average, while Abbe numbers were about a quarter too high, and absorption near the edge was often only half the measured."}, "notes": ["If p, d or f levels of Bi form a band edge, spin–orbit coupling mixes them, which can brighten a weak or forbidden transition, though not one that parity forbids, and can shrink the spread between polarisations.", "The onsets share the error of HSE06's gap. In our tests on 56 compounds of Tl, Pb or Bi, HSE06 without spin–orbit coupling missed the measured gap by 0.5 eV on average, and was usually too wide.", "Coordinates of k are in the reciprocal axes of the conventional cell.", "The remaining notes are on the crystal's structure and ground state.", "r²SCAN puts Cu's and Ag's filled d levels too high, so such a compound's gap is typically 0.6 to 1.1 eV too narrow, and can close.", "With spin–orbit coupling a gap in r²SCAN is usually too narrow, so it needn't be nearer the real one than the gap without."], "caution": "Some of these results are doubtful; see the notes after them.", "structure": {"cell": {"a": 6.721, "b": 3.889, "c": 6.847, "beta": 110.7}, "sites": [["Ag", "1a", 0, 0, 0], ["Ag", "1f", 0, 0.5, 0.5], ["Bi", "1e", 0.5, 0.5, 0], ["Sc", "1g", 0.5, 0, 0.5], ["S", "2m", 0.2563, 0, 0.7275], ["S", "2n", 0.2668, 0.5, 0.2661]], "relaxed_in": "r²SCAN", "starting_structure": "a calculated one from the Alexandria database"}, "values": {"refractive_index_at_long_wavelengths": 3.18, "electronic_permittivity": 10.1, "refractive_index_at_589_nm": 3.7, "refractive_index_at_589_nm_by_polarisation": {"at 10° from a": 3.38, "along b": 3.76, "at 10° from c": 3.94}, "birefringence_at_long_wavelengths": 0.293, "birefringence_at_589_nm": 0.562, "abbe_number": null, "onset_of_direct_absorption_at_1_per_μm_eV": 2.42, "onset_above_band_gap_eV": 0.92, "onset_of_direct_absorption_at_10_per_μm_eV": 2.67, "direct_absorption_at_589_nm_per_μm": 0, "efficiency_of_an_ideal_solar_cell_0.5_μm_thick_by_direct_absorption_percent": 8.4}, "ground_state": {"method": "r²SCAN", "program": "dft", "energy_above_hull_meV_per_atom": 39, "magnetic_order": "none"}, "notes_on_the_results": {"notes": ["Every transition is moved up by 0.60 eV, which makes the least direct gap 2.23 eV, as in HSE06. The band gap in HSE06 is 1.49 eV, and without phonons nothing is absorbed between the two.", "The transition across r²SCAN's least direct gap, at the zone-boundary point k = (0.5, 0, −0.5), is forbidden or nearly so: its Kane energy 2|p|²/m is under 0.01 eV. The first transition at that point whose mean Kane energy is 1 eV or more lies 0.57 eV higher.", "Some polarisation reaches 1 per μm at 2.33 eV, and at 2.61 eV all of them do, a spread of 0.28 eV. The first polarisation lies along b and the last nearly perpendicular to the bc plane, 90° apart.", "Up to 9 eV, the mean ε₂, smoothed, has a peak of 17 at 3.9 eV.", "The mean index rises by 0.7642 from 656 to 486 nm, for an Abbe number of 3.5, which doesn't count, since the crystal absorbs at or near those wavelengths.", "Sunlight (AM1.5G) offers 29.2 mA/cm² above the band gap of 1.49 eV, of which a film 500 nm thick on a mirror, with no reflection at its front, absorbs 7.8 by direct transitions. With only the radiative loss of a perfect absorber with that gap, a film's efficiency would be 8.4%. With so indirect a gap a real film also absorbs with a phonon's help, as silicon does, and could be far more efficient.", "Spin–orbit coupling, which is left out, narrows the least direct gap by 0.44 eV, and may move the onsets by as much. The absorption at 589 nm could then be much stronger. A solar cell's efficiency could be far from this one."]}, "run_times": {"this_property": ["HSE06 single point with band energies (8 atoms, 96 k-points, bands at 4 k-points): 27 s on 16 vCPUs (AMD EPYC).", "r²SCAN single point with independent-particle optics, 2 runs (8 atoms, 96 k-points): 13 s (1 k-point for the optics, 19 empty bands) and 5.2 min (38 empty bands) on 4 vCPUs (AMD EPYC).", "Together these used 29 vCPU-minutes."]}}